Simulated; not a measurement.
{"formula": "Sr4AgZn", "space_group": "P4/mmm", "property": "Bader charges", "method": {"name": "r²SCAN, with Bader's analysis of the density", "program": "our DFT code", "known_error": "In our tests on over 100 crystals, our DFT code's and VASP's mean charges of an element differed by 0.01 e in the median, and by about 0.3 e at most, in perchlorates, where our DFT code's match a calculation with all the electrons."}, "notes": ["A Bader charge is not an oxidation state: in a salt it's usually smaller, and in an alloy it also counts how the atoms share the space.", "Our own script averages the atoms' charges, and gives any maximum of the density on a bond between two like atoms of a non-metal or metalloid to those atoms.", "Electrons between the atoms, as in an electride, count as an atom's unless the density has a maximum there."], "structure": {"cell": {"a": 3.964, "c": 14.365}, "sites": [["Sr", "2g", 0, 0, 0.3701], ["Sr", "2h", 0.5, 0.5, 0.1318], ["Ag", "1a", 0, 0, 0], ["Zn", "1d", 0.5, 0.5, 0.5]], "relaxed_in": "r²SCAN", "starting_structure": "a calculated one from the Alexandria database"}, "values": {"mean_charges_e": {"Sr": 0.95, "Ag": -1.88, "Zn": -1.92}, "mean_basin_volumes_Å3": {"Sr": 31.2, "Ag": 50.0, "Zn": 50.9}}, "ground_state": {"method": "r²SCAN", "program": "our DFT code", "energy_above_hull_meV_per_atom": 25, "magnetic_order": "none"}, "run_times": {"this_property": ["Our DFT code, r²SCAN single point with Bader charges (6 atoms, 392 k-points, spin-polarised): 4.0 min on 4 vCPUs (AMD EPYC)."]}}